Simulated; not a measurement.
{"formula": "BaTcO4Cl", "space_group": "C2/m", "property": "refractive index and optical absorption", "method": {"name": "r²SCAN by independent particles, moved to HSE06's gap, without excitons, local fields, phonons or spin–orbit coupling", "program": "dft", "known_error": "In our tests on 54 crystals with direct gaps over 1.2 eV, it missed the refractive index measured below the gap by 3% on average, while Abbe numbers were about a quarter too high, and absorption near the edge was often only half the measured."}, "notes": ["The onsets share the error of HSE06's gap. In our tests on 25 oxides of early transition metals to which it gave 2 to 4 eV, HSE06 missed the measured gap, mostly an edge of absorption, by 0.4 eV on average, and was usually too wide.", "Coordinates of k are in the reciprocal axes of the conventional cell.", "The remaining notes are on the crystal's structure and ground state.", "The gap in r²SCAN is typically 20 to 30% too narrow, by our tests."], "structure": {"cell": {"a": 10.938, "b": 8.189, "c": 7.482, "beta": 103.16}, "sites": [["Ba", "4i", 0.2121, 0, 0.1394], ["Tc", "4i", 0.3674, 0, 0.7471], ["O", "4i", 0.2971, 0, 0.5193], ["O", "4i", 0.4738, 0, 0.2286], ["O", "8j", 0.1746, 0.3312, 0.1434], ["Cl", "4i", 0.0386, 0, 0.7645]], "relaxed_in": "r²SCAN", "starting_structure": "a calculated one from the Alexandria database"}, "values": {"refractive_index_at_long_wavelengths": 1.83, "electronic_permittivity": 3.37, "refractive_index_at_589_nm": 1.9, "refractive_index_at_589_nm_by_polarisation": {"along b": 1.85, "perpendicular to the ab plane": 1.9, "along a": 1.93}, "birefringence_at_long_wavelengths": 0.073, "birefringence_at_589_nm": 0.084, "abbe_number": 16, "onset_of_direct_absorption_at_1_per_μm_eV": 3.24, "onset_above_band_gap_eV": 0.34, "onset_of_direct_absorption_at_10_per_μm_eV": 3.47, "direct_absorption_at_589_nm_per_μm": 0, "efficiency_of_an_ideal_solar_cell_0.5_μm_thick_by_direct_absorption_percent": 2.6}, "ground_state": {"method": "r²SCAN", "program": "dft", "energy_above_hull_meV_per_atom": 47, "magnetic_order": "none"}, "notes_on_the_results": {"notes": ["Every transition is moved up by 0.83 eV, which makes the least direct gap 3.07 eV, as in HSE06. The band gap in HSE06 is 2.90 eV, and without phonons nothing is absorbed between the two.", "The transition across r²SCAN's least direct gap, at a point near k = (0.29, 0.07, 0.11), is forbidden or nearly so: its Kane energy 2|p|²/m is under 0.01 eV. The first transition at that point whose mean Kane energy is 1 eV or more lies 2.16 eV higher.", "The polarisations' onsets lie close together: their spread, from where one reaches 1 per μm to where all do, is 0.05 eV.", "Up to 10 eV, the mean ε₂, smoothed by 0.1 eV, has 5 peaks, of which the lowest in energy and the most prominent are 1.1 at 3.5 eV, 6.8 at 5.2 eV, 4.2 at 5.9 eV and 5.8 at 9.1 eV.", "Sunlight (AM1.5G) offers 2.5 mA/cm² above the band gap of 2.90 eV, of which a film 500 nm thick on a mirror, with no reflection at its front, absorbs 1.1 by direct transitions. With only the radiative loss of a perfect absorber with that gap, a film's efficiency would be 2.6%."]}, "run_times": {"this_property": ["HSE06 single point with band energies (14 atoms, 30 k-points, bands at 6 k-points): 27 s on 16 vCPUs (Intel Xeon).", "r²SCAN single point with independent-particle optics (14 atoms, 48 k-points, 137 bands, k·p interpolation between the k-points): 81 s on 4 vCPUs (Intel Xeon).", "r²SCAN single point with independent-particle optics (14 atoms, 48 k-points, 1 k-point for the optics, 44 empty bands): 31 s on 4 vCPUs (Intel Xeon).", "Together these used 15 vCPU-minutes."]}}